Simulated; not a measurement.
{"material": "amorphous SiO₂/largely crystalline HfO₂ with an oxide layer of 50% Dy and 50% Pa", "family": "dipole layers between amorphous silica and largely crystalline hafnia", "design": {"dopant": "Dy", "codopant": "Pa", "share": 50}, "added_cations_1e14_per_cm2": {"Dy": 3.63, "Pa": 3.63}, "method": "Learned potentials made this structure. NEP89 quenched the two films, and PET-MAD relaxed them, and then, with every mass set to 25 u, melted the middle of the stack at 5000 K, held it at 3200 K for 4.5 ps, cooled it to 1400 K in 9 ps and then to 100 K, and relaxed it. r²SCAN in our DFT code at 500 eV (PAW, Γ point, dipole correction) then relaxed it for up to 12 steps, towards 0.12 eV/Å. Atoms tagged 0 stayed where the potentials put them, and those tagged 2 moved as one body. The undoped stacks' and crystalline oxides' values were calculated beforehand in our DFT code, with the same PAW files. A threshold shift is the vacuum step of a blank, which is the same stack with a layer of HfO₂, less this stack's. The learned potential is poor for open 4f shells, so it melted Y in place of Dy, and only the DFT relaxation tells the two apart. There Dy is trivalent, with its 4f electrons held in the core, so their levels are left out of the gap.", "check_against_measurements": "This method missed its check: for six elements, differences between mean shifts were 0.32 V off, where 0.25 was allowed and predicting no change gives 0.44. That supports a large change's direction, and not its size. The other quantities are unchecked. Measured with Dy alone, in other stacks: about −0.25 V from a 1 nm cap, of which an unknown share reached the interface (Van Elshocht et al., Journal of Vacuum Science and Technology B 27, 209, 2009). No measured shift was compared for Pa.", "limits": "There is no silicon channel, gate metal or fixed charge, and the layer was put at the interface by hand. The potentials have no explicit long-range electrostatics. PET-MAD's energies favour large dipoles more than r²SCAN's do, so it probably exaggerates differences between layers. The slab's free faces can set its gap. The melt's height is fixed by an assumed volume for each oxide, which the added thickness mostly repeats.", "note": "This is one small glass. Its step scatters from glass to glass by 0.6 to 1.2 V, depending on the layer, so only the mean of many is a prediction. A state's shares are as our DFT code divides it among the atoms, and another division would give other shares.", "caution": "Some of these results are doubtful; see the notes after them.", "zero_of_the_shifts": "The blank only adds HfO₂ to HfO₂, which should shift nothing, yet its vacuum step lies 0.26 ± 0.05 V from that of the stack with no layer, for an unknown cause. So the zero of these shifts is unsure by about that much, and those from the blank were mostly more negative than the measured ones. This layer's mean shift is negative from the blank and positive from the stack with no layer, so the calculation doesn't show which way it moves a threshold.", "threshold_shift_of_all_cells_V": {"mean": -0.192, "standard_error": 0.068, "cells": 128, "mean_from_the_stack_with_no_layer": 0.073}, "r2SCAN": {"vacuum_step_hafnia_less_silica_eV": -1.731, "slab_gap_eV": 3.026, "highest_filled_state_shares": {"O": 0.94, "Si": 0.04, "Hf": 0.0, "Pa": 0.0, "Dy": 0.02}, "lowest_empty_state_shares": {"O": 0.1, "Si": 0.0, "Hf": 0.01, "Pa": 0.89, "Dy": 0.0}, "threshold_shift_V": -0.091, "largest_force_left_eV_per_angstrom": 0.105, "dopants": {"Dy": {"effective_coordination_number": 5.3, "oxygen_bond_angstrom": 2.241, "share_of_its_oxygens_on_Si": 0.63, "share_of_its_oxygens_on_Hf": 0.42}, "Pa": {"effective_coordination_number": 5.78, "oxygen_bond_angstrom": 2.206, "share_of_its_oxygens_on_Si": 0.17, "share_of_its_oxygens_on_Hf": 0.88}}, "Si_O_Si_bridges": 41, "oxygens_on_one_Si": 14, "O_O_bonds": 0}, "structure_from_the_learned_potentials": {"cell_angstrom": [10.5, 10.5, 29.0], "elements": "O O Si O O O O O O Si Si Si Si O O Si O Si O O O Si Si O O Si O O Si O O O O Si O Si Si O O Si O O O O O O O O Si O O O Si O O O O Si Si Si Si O Si Si O O O O O Si O O Hf O O Hf O Hf Hf O O O Hf Hf O O Hf O Hf O Hf O O O Hf O Hf O O O O O Hf O O O O O O O O O O O O O O O O Hf O O Hf Hf O O O Hf O O Hf Hf O O O Hf O O Hf Hf O Hf Hf Hf O O Pa Dy O O O O O Pa O Dy O O O O O O Pa Dy Pa O Dy O", "tags": "110010010100100011101110111010101001111001101001011001010110000100111010212121212121211122222212111112212222111211112111111211222211222212212122111111111111111111111111", "positions_angstrom": [[0.099, 9.097, 15.954], [4.241, 8.514, 9.668], [0.344, 5.976, 5.932], [9.718, 9.804, 5.12], [4.723, 4.653, 10.053], [4.152, 6.838, 7.618], [7.251, 0.693, 5.004], [8.766, 4.566, 11.188], [0.529, 8.757, 7.239], [0.044, 7.565, 15.322], [0.458, 9.596, 8.611], [3.5, 6.407, 6.192], [6.022, 6.534, 12.382], [6.832, 5.11, 6.482], [0.654, 3.058, 7.663], [5.507, 4.121, 6.35], [6.75, 10.374, 9.51], [10.27, 8.352, 10.482], [7.901, 5.614, 8.858], [6.113, 8.684, 7.624], [0.945, 2.594, 10.228], [4.897, 3.206, 9.356], [8.32, 5.867, 10.408], [4.323, 5.068, 5.735], [8.952, 7.264, 15.199], [1.26, 8.882, 12.974], [2.718, 8.833, 12.125], [5.189, 3.599, 7.858], [0.151, 2.085, 8.864], [5.562, 2.706, 5.478], [8.58, 2.768, 13.597], [8.28, 10.356, 7.208], [10.482, 8.871, 11.99], [6.818, 10.139, 7.891], [4.544, 0.043, 5.088], [2.474, 2.546, 10.818], [3.83, 5.093, 11.312], [3.096, 6.506, 11.002], [9.537, 9.395, 9.466], [5.759, 1.071, 5.642], [3.595, 9.379, 7.239], [7.731, 1.204, 11.728], [6.047, 2.336, 10.063], [9.48, 6.137, 6.861], [2.558, 2.473, 16.251], [8.721, 3.647, 7.212], [3.735, 7.748, 5.23], [1.248, 8.645, 9.719], [0.486, 8.895, 5.605], [9.174, 2.065, 9.403], [9.583, 6.918, 10.458], [1.92, 6.02, 6.409], [4.563, 8.34, 8.043], [9.352, 4.161, 15.642], [1.916, 9.595, 5.16], [1.368, 10.294, 13.751], [0.292, 7.362, 5.035], [3.774, 7.972, 11.137], [6.476, 0.905, 10.742], [8.717, 0.44, 5.736], [3.476, 9.358, 5.61], [0.119, 4.393, 5.453], [10.071, 3.192, 6.447], [9.494, 2.673, 14.908], [9.642, 1.796, 5.735], [0.574, 0.648, 8.235], [5.081, 7.869, 12.127], [3.48, 2.422, 9.552], [4.92, 5.312, 12.488], [8.234, 5.179, 7.349], [5.397, 0.505, 11.912], [5.866, 0.78, 7.238], [6.683, 5.873, 22.469], [8.889, 7.977, 18.056], [4.934, 6.986, 22.178], [7.109, 6.92, 18.34], [6.682, 4.5, 23.941], [5.162, 8.856, 20.016], [1.436, 3.209, 23.569], [0.325, 2.612, 17.27], [3.185, 4.5, 23.94], [7.072, 8.19, 20.059], [8.434, 8.459, 23.565], [7.594, 5.375, 15.227], [1.437, 9.714, 21.982], [1.417, 4.975, 18.128], [4.843, 4.836, 19.765], [10.11, 0.368, 20.335], [3.183, 5.873, 22.466], [3.184, 9.75, 23.941], [10.184, 0.626, 22.465], [10.184, 4.502, 23.942], [3.184, 2.059, 23.996], [6.684, 7.309, 23.994], [10.497, 6.699, 18.503], [1.436, 4.464, 21.985], [4.492, 3.205, 15.887], [10.321, 5.61, 20.268], [4.55, 2.074, 14.228], [8.615, 0.036, 18.21], [3.272, 8.325, 20.506], [8.432, 4.464, 21.986], [8.434, 3.209, 23.568], [3.066, 5.599, 20.368], [10.184, 2.061, 23.993], [3.183, 7.308, 23.991], [4.934, 1.738, 22.178], [10.184, 7.312, 23.993], [5.073, 1.554, 17.084], [10.468, 8.256, 19.914], [6.493, 8.782, 17.395], [8.432, 9.714, 21.981], [0.61, 2.724, 14.597], [4.984, 6.941, 18.889], [6.313, 0.242, 20.211], [4.257, 9.857, 18.479], [8.434, 6.988, 22.177], [3.318, 3.143, 19.671], [6.811, 5.558, 20.145], [5.029, 9.882, 16.504], [4.148, 7.986, 16.117], [5.994, 3.136, 19.906], [9.81, 1.628, 18.663], [6.684, 0.623, 22.468], [9.269, 1.189, 15.592], [8.201, 2.738, 18.681], [10.183, 9.752, 23.934], [1.435, 8.459, 23.565], [4.934, 9.711, 21.984], [1.436, 1.74, 22.178], [8.75, 9.339, 19.795], [8.542, 4.26, 19.824], [4.935, 4.462, 21.983], [6.685, 2.059, 23.994], [6.685, 9.75, 23.94], [4.934, 8.457, 23.567], [3.232, 10.402, 15.571], [8.434, 1.74, 22.177], [3.184, 0.623, 22.469], [1.587, 4.118, 19.957], [1.434, 6.989, 22.176], [1.112, 4.102, 16.196], [10.183, 5.874, 22.469], [4.935, 3.208, 23.567], [3.027, 4.886, 15.67], [6.472, 10.372, 15.15], [4.862, 1.59, 19.285], [3.632, 0.355, 13.188], [1.03, 7.638, 13.999], [6.386, 3.725, 15.199], [1.876, 7.682, 18.186], [6.869, 6.402, 13.718], [0.633, 6.364, 16.28], [1.87, 9.457, 19.617], [6.527, 6.126, 16.627], [9.374, 2.621, 11.46], [1.109, 0.256, 18.034], [2.72, 3.962, 11.604], [8.726, 5.519, 18.271], [2.474, 1.352, 11.826], [7.003, 6.528, 11.096], [10.357, 3.071, 20.034], [3.466, 6.462, 17.171], [8.319, 9.489, 16.269], [1.298, 0.683, 15.885], [4.538, 4.533, 17.76], [6.664, 1.631, 13.769], [3.156, 0.598, 20.399]]}, "structure_after_r2SCAN": {"cell_angstrom": [10.5, 10.5, 29.0], "elements": "O O Si O O O O O O Si Si Si Si O O Si O Si O O O Si Si O O Si O O Si O O O O Si O Si Si O O Si O O O O O O O O Si O O O Si O O O O Si Si Si Si O Si Si O O O O O Si O O Hf O O Hf O Hf Hf O O O Hf Hf O O Hf O Hf O Hf O O O Hf O Hf O O O O O Hf O O O O O O O O O O O O O O O O Hf O O Hf Hf O O O Hf O O Hf Hf O O O Hf O O Hf Hf O Hf Hf Hf O O Pa Dy O O O O O Pa O Dy O O O O O O Pa Dy Pa O Dy O", "tags": "110010010100100011101110111010101001111001101001011001010110000100111010212121212121211122222212111112212222111211112111111211222211222212212122111111111111111111111111", "positions_angstrom": [[0.55, 8.991, 15.939], [4.334, 8.533, 9.668], [0.344, 5.976, 5.932], [9.718, 9.804, 5.12], [4.85, 4.641, 10.097], [4.152, 6.838, 7.618], [7.251, 0.693, 5.004], [8.818, 4.608, 11.283], [0.529, 8.757, 7.239], [0.451, 7.479, 15.288], [0.458, 9.596, 8.611], [3.5, 6.407, 6.192], [6.152, 6.542, 12.427], [6.832, 5.11, 6.482], [0.654, 3.058, 7.663], [5.507, 4.121, 6.35], [6.834, 10.369, 9.498], [10.361, 8.367, 10.517], [7.983, 5.592, 8.888], [6.113, 8.684, 7.624], [1.052, 2.542, 10.233], [4.978, 3.211, 9.367], [8.396, 5.886, 10.434], [4.323, 5.068, 5.735], [9.362, 7.152, 15.168], [1.481, 8.882, 12.941], [2.888, 8.894, 12.05], [5.189, 3.599, 7.858], [0.21, 2.085, 8.869], [5.562, 2.706, 5.478], [9.062, 2.42, 13.646], [8.28, 10.356, 7.208], [10.651, 8.908, 12.019], [6.818, 10.139, 7.891], [4.544, 0.043, 5.088], [2.575, 2.571, 10.851], [3.95, 5.11, 11.337], [3.239, 6.528, 11.014], [9.576, 9.402, 9.526], [5.759, 1.071, 5.642], [3.595, 9.379, 7.239], [7.896, 1.273, 11.652], [6.143, 2.336, 10.033], [9.48, 6.137, 6.861], [3.059, 2.448, 16.18], [8.721, 3.647, 7.212], [3.735, 7.748, 5.23], [1.297, 8.654, 9.691], [0.486, 8.895, 5.605], [9.241, 2.128, 9.415], [9.668, 6.931, 10.507], [1.92, 6.02, 6.409], [4.563, 8.34, 8.043], [9.767, 4.094, 15.547], [1.916, 9.595, 5.16], [1.661, 10.244, 13.798], [0.292, 7.362, 5.035], [3.937, 7.981, 11.14], [6.626, 0.929, 10.703], [8.717, 0.44, 5.736], [3.476, 9.358, 5.61], [0.119, 4.393, 5.453], [10.071, 3.192, 6.447], [9.972, 2.571, 14.952], [9.642, 1.796, 5.735], [0.574, 0.648, 8.235], [5.212, 7.885, 12.172], [3.567, 2.429, 9.583], [5.033, 5.334, 12.526], [8.234, 5.179, 7.349], [5.623, 0.454, 11.9], [5.866, 0.78, 7.238], [7.332, 5.776, 22.429], [9.462, 7.945, 18.035], [5.584, 6.889, 22.138], [7.712, 6.851, 18.292], [7.331, 4.403, 23.901], [5.768, 8.78, 19.968], [2.085, 3.112, 23.529], [0.92, 2.654, 17.324], [3.834, 4.403, 23.9], [7.67, 8.093, 20.037], [9.084, 8.362, 23.525], [8.008, 5.35, 15.132], [2.086, 9.618, 21.942], [2.08, 4.981, 18.075], [5.492, 4.741, 19.745], [10.782, 0.255, 20.297], [3.832, 5.776, 22.427], [3.833, 9.653, 23.901], [10.834, 0.529, 22.425], [10.833, 4.406, 23.902], [3.834, 1.962, 23.956], [7.334, 7.212, 23.954], [11.099, 6.66, 18.447], [2.085, 4.367, 21.945], [4.98, 3.149, 15.868], [10.982, 5.532, 20.216], [4.936, 2.017, 14.207], [9.176, -0.006, 18.243], [3.879, 8.266, 20.441], [9.082, 4.367, 21.946], [9.084, 3.112, 23.529], [3.705, 5.513, 20.324], [10.834, 1.964, 23.953], [3.833, 7.212, 23.952], [5.584, 1.641, 22.139], [10.834, 7.215, 23.953], [5.572, 1.501, 17.046], [11.066, 8.174, 19.892], [7.037, 8.711, 17.371], [9.082, 9.617, 21.941], [1.088, 2.644, 14.635], [5.6, 6.84, 18.873], [6.927, 0.165, 20.182], [4.862, 9.814, 18.441], [9.083, 6.892, 22.138], [3.936, 3.045, 19.664], [7.453, 5.456, 20.112], [5.522, 9.786, 16.446], [4.685, 7.907, 16.103], [6.593, 3.028, 19.817], [10.426, 1.567, 18.656], [7.333, 0.526, 22.429], [9.897, 1.128, 15.781], [8.845, 2.703, 18.668], [10.833, 9.655, 23.895], [2.085, 8.362, 23.525], [5.583, 9.614, 21.944], [2.085, 1.644, 22.138], [9.332, 9.261, 19.779], [9.207, 4.218, 19.789], [5.584, 4.365, 21.943], [7.334, 1.962, 23.955], [7.334, 9.653, 23.9], [5.584, 8.36, 23.528], [3.697, 10.344, 15.513], [9.083, 1.643, 22.138], [3.833, 0.527, 22.429], [2.218, 4.064, 19.899], [2.083, 6.892, 22.137], [1.658, 4.062, 16.152], [10.833, 5.778, 22.429], [5.584, 3.111, 23.527], [3.584, 4.889, 15.676], [6.991, 10.329, 15.151], [5.444, 1.498, 19.249], [3.902, 0.362, 13.156], [1.332, 7.572, 13.896], [6.846, 3.653, 15.073], [2.458, 7.665, 18.16], [7.052, 6.392, 13.738], [1.1, 6.303, 16.236], [2.419, 9.381, 19.625], [7.039, 5.992, 16.642], [9.528, 2.681, 11.451], [1.687, 0.197, 17.982], [2.794, 4.014, 11.598], [9.351, 5.483, 18.24], [2.648, 1.423, 11.912], [7.081, 6.557, 11.103], [11.01, 2.983, 20.033], [4.051, 6.375, 17.206], [8.842, 9.498, 16.302], [1.773, 0.641, 15.87], [5.081, 4.452, 17.75], [7.007, 1.537, 13.729], [3.792, 0.489, 20.365]]}, "notes_on_the_results": {"known_limit": "Where our DFT code holds a lanthanide's 4f shell in the core, it uses pslibrary's PAW files with an added f projector. That projector was set by agreement with VASP, so a repeat in VASP isn't wholly independent. "}, "run_times": ["melt and quench of 2 cells with the learned potential PET-MAD, 64 runs (168 atoms): 2,068 to 5,717 s each on 4 vCPUs (AMD EPYC, Intel Xeon).", "r²SCAN relaxation in our DFT code, 128 runs (168 atoms): 324 to 1,745 s each on 16 vCPUs (AMD EPYC, Intel Xeon).", "HSE06 single point in our DFT code, 4 runs (168 atoms): 558 to 1,203 s each on 16 vCPUs (AMD EPYC, Intel Xeon)."]}